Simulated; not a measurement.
{"formula": "WAl2", "space_group": "P6_422", "property": "core-level shift in X-ray photoemission", "of": {"line": "Al 2p", "reference": "aluminium, in space group 225"}, "method": {"name": "r²SCAN without spin–orbit coupling, with a core electron lifted to the Fermi level on one atom in a supercell of 54 atoms, and the valence electrons relaxed (ΔSCF). Our own script subtracts the reference crystal's result", "program": "VASP 6.6.1", "known_error": "In our tests on 43 lines of metals it missed the measured shifts by 0.3 eV on average, and Pd's and Pt's in intermetallics were about 0.6 too high."}, "notes": ["A positive shift is a higher binding energy than the reference's. The initial-state part is from the level's depth in the ground state, and the screening part is positive where the hole is screened less well than in the reference. Satellites, vibrations and surfaces are left out.", "The level's depth is from the crystal's own cell, and the screening part from two runs of the supercell with the same settings, with the hole and without. There the hole's atom is a species of its own, and the others may have softer PAW files.", "The reference was calculated at its measured structure.", "The remaining notes are on the crystal's structure and ground state.", "A real form can lie above another if it is made at high pressure or temperature. DFT can also misrank two forms, as r²SCAN puts rutile above anatase, and hcp Co above bcc."], "values": {"binding_energy_from_the_fermi_level_eV": 71.31, "binding_energy_shift_eV": -1.39, "initial_state_part_eV": -1.63, "screening_part_eV": 0.25, "counted_from": "the Fermi level", "reference_counted_from": "the Fermi level"}, "structure": {"cell": {"a": 4.834, "c": 6.757}, "sites": [["W", "3c", 0.5, 0, 0], ["Al", "6i", 0.1685, 0.337, 0]], "relaxed_in": "r²SCAN", "starting_structure": "a calculated one from the Materials Project"}, "ground_state": {"method": "r²SCAN", "program": "our DFT code", "energy_above_hull_meV_per_atom": 162, "magnetic_order": "none"}, "notes_on_the_results": {"notes": ["The remaining notes are on the crystal's structure and ground state.", "Another structure of this formula, one from Alexandria in space group Cmcm, lies 109 meV per atom below the crystal."]}, "run_times": {"this_property": ["VASP, r²SCAN ground state with its core levels, 2 runs: 12 s (1 atom, 23×23×23 k-mesh) and 57 s (9 atoms, 800 k-points) on 16 vCPUs (AMD EPYC).", "VASP, r²SCAN ΔSCF core-level binding energy from a ground state and a core-hole run, 2 runs: 77 s (27 atoms, 4×4×4 k-mesh) and 20 min (54 atoms, 48 k-points) on 16 vCPUs (AMD EPYC).", "Together these used 6.0 vCPU-hours.", "Its runs, timed or not, include those on its reference."]}}